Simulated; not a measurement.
{"formula": "Pt2AsTe", "space_group": "P-6m2", "property": "electric field gradients and quadrupole couplings", "method": {"name": "r²SCAN", "program": "dft", "known_error": "In our tests on 74 crystals, 83 quadrupole couplings of various elements lay typically 10% from the measured ones, and within 25% four times in five, though small ones can be far off."}, "notes": ["Spin–orbit coupling is left out, which can move the gradients at and beside Pt and Te. In our tests it moved some heavy elements' by next to nothing, and Bi's in Bi₂Se₃ by over half."], "caution": "Some of these results are doubtful; see the notes after them.", "values": {"sites": null}, "structure": {"cell": {"a": 4.063, "c": 5.574}, "sites": [["Pt", "2g", 0, 0, 0.2401], ["As", "1c", "1/3", "2/3", 0], ["Te", "1f", "2/3", "1/3", 0.5]], "relaxed_in": "r²SCAN", "starting_structure": "a guess, made by putting other elements into a known structure and scaling its cell"}, "ground_state": {"method": "r²SCAN", "program": "dft", "energy_above_hull_meV_per_atom": 232, "magnetic_order": "none"}, "notes_on_the_results": {"notes": ["The gradients are for atoms at rest. Vzz is the tensor's principal value of largest size, in 10²¹ V/m², and η its asymmetry. C_Q is the size of eQVzz/h, for ⁷⁵As, which has spin 3/2 and Q = +311 mb (Stone, IAEA, INDC(NDS)-0833, 2021). None is given as a value, since a gradient at As didn't settle.", "The gradient at As didn't settle, since its Vzz of about +0.11 changes by 0.05 on a coarser mesh of k-points.", "Vzz at other sites: Pt −4.79, Te −7.86. Vzz at Pt is unsure, since it's what is left of large parts that cancel, on which our codes have disagreed.", "At another element's site that isn't called unsure, a coarser mesh of k-points may change the gradient by up to a quarter, or by 0.04 × 10²¹ V/m² where it is small."]}, "run_times": {"this_property": ["r²SCAN single point with electric field gradients (4 atoms, 15,680 k-points): 21 s on 16 vCPUs (AMD EPYC).", "r²SCAN single point with electric field gradients (4 atoms, 6,000 k-points): 34 s on 4 vCPUs (AMD EPYC).", "Together these used 7.9 vCPU-minutes."]}}